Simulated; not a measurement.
{"formula": "Ag2TiTeO6", "space_group": "R3", "property": "electric field gradients and quadrupole couplings", "method": {"name": "r²SCAN", "program": "dft", "known_error": "In our tests on 74 crystals, 83 quadrupole couplings of various elements lay typically 10% from the measured ones, and within 25% four times in five, though small ones can be far off."}, "notes": ["The gradients are for atoms at rest. Vzz is the tensor's principal value of largest size. A coupling is the size of eQVzz/h, for the isotope's tabulated quadrupole moment Q (Stone, IAEA, INDC(NDS)-0833, 2021). A site's number counts its element's sites in the structure's order.", "Spin–orbit coupling is left out, which can move the gradients at and beside Te. In our tests it moved some heavy elements' by next to nothing, and Bi's in Bi₂Se₃ by over half.", "The remaining notes are on the crystal's structure and ground state.", "r²SCAN puts Cu's and Ag's filled d levels too high, so such a compound's gap is typically 0.8 to 1.5 eV too narrow, and can close."], "structure": {"cell": {"a": 5.242, "c": 16.59}, "sites": [["Ag", "3a", 0, 0, 0], ["Ag", "3a", 0, 0, 0.2819], ["Ti", "3a", 0, 0, 0.4804], ["Te", "3a", 0, 0, 0.7997], ["O", "9b", 0.0032, 0.3928, 0.0721], ["O", "9b", 0.0588, 0.7121, 0.5368]], "relaxed_in": "r²SCAN", "starting_structure": "a calculated one, made by putting other elements into a structure from the Materials Project or the Crystallography Open Database and relaxing it with the learned potential PET-OMat"}, "values": {"sites": {"Ag1": {"Vzz_1e21_V_per_m2": -0.114, "asymmetry": 0.0}, "Ag2": {"Vzz_1e21_V_per_m2": -1.42, "asymmetry": 0.0}, "Ti": {"Vzz_1e21_V_per_m2": 2.25, "asymmetry": 0.0, "Vzz_axis": "along c", "isotope": "49Ti", "quadrupole_coupling_size_MHz": 13.5, "highest_NQR_line_MHz": 2.89}, "Te": {"Vzz_1e21_V_per_m2": 1.71, "asymmetry": 0.0}, "O1": {"Vzz_1e21_V_per_m2": 10.1, "asymmetry": 0.38, "isotope": "17O", "quadrupole_coupling_size_MHz": 6.22, "highest_NQR_line_MHz": 1.82}, "O2": {"Vzz_1e21_V_per_m2": 8.0, "asymmetry": 0.32, "isotope": "17O", "quadrupole_coupling_size_MHz": 4.95, "highest_NQR_line_MHz": 1.46}}}, "ground_state": {"method": "r²SCAN", "program": "dft", "energy_above_hull_meV_per_atom": 0, "magnetic_order": "none"}, "run_times": {"this_property": ["r²SCAN single point with electric field gradients (10 atoms, 320 k-points): 15 s on 4 vCPUs (AMD EPYC)."]}}